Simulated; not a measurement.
{"formula": "Ba3MgSb2O9", "space_group": "P6_3/mmc", "property": "formation and cohesive energy", "units": {"formation energy": "eV per atom", "cohesive energy": "eV per atom"}, "notes": ["The measured volume is a single paper's, mostly at room temperature, and other papers' can differ from it by 1 or 2%.", "These energies are for 0 K, without zero-point motion, and without spin–orbit coupling unless their method names it.", "The starting structure is a measured one from the Crystallography Open Database, with 30 atoms in the primitive cell.", "A method without structure_from relaxed the crystal itself. Its time sums all of its runs on this crystal, with any search of magnetic orders. A method with structure_from starts from that ground state, whose runs its time leaves out, and so does one with relaxed_again_from, which then relaxes the crystal by its own method. Runs on elements and free atoms, which many crystals share, are mostly left out too. Machines differ, so like runs' times can differ severalfold. K-points are counted before symmetry."], "calculated": {"the local density approximation": [{"method": "LDA", "program": "dft", "notes": ["Its PAW files were made for PBE, and in tests two programs' LDA formation energies typically differed by 0.01 eV per atom, and by 0.02 in oxides."], "values": {"formation energy": -2.627}, "volume_above_measured_percent": -3.7, "vCPU_hours": 0.2, "longest_run": "LDA single point (30 atoms, 147 k-points): 45 s on 4 vCPUs (Intel Xeon)"}], "GGAs": [{"method": "BLYP", "program": "dft", "values": {"formation energy": -2.277}, "volume_above_measured_percent": 7.9, "vCPU_hours": 0.21, "longest_run": "BLYP single point (30 atoms, 32 k-points, spin-polarised): 46 s on 4 vCPUs (Intel Xeon)"}, {"method": "PBE", "program": "dft", "values": {"formation energy": -2.256}, "volume_above_measured_percent": 4.0, "vCPU_hours": 0.16, "longest_run": "PBE single point (30 atoms, 147 k-points): 45 s on 4 vCPUs (Intel Xeon)"}, {"method": "PBEsol", "program": "dft", "values": {"formation energy": -2.368}, "volume_above_measured_percent": -0.3, "vCPU_hours": 0.16, "longest_run": "PBEsol single point (30 atoms, 147 k-points): 43 s on 4 vCPUs (Intel Xeon)"}, {"method": "revPBE", "program": "dft", "values": {"formation energy": -2.099}, "volume_above_measured_percent": 6.8, "vCPU_hours": 0.28, "longest_run": "revPBE single point (30 atoms, 147 k-points): 43 s on 4 vCPUs (Intel Xeon)"}, {"method": "RPBE", "program": "dft", "values": {"formation energy": -2.084}, "volume_above_measured_percent": 7.8, "vCPU_hours": 0.2, "longest_run": "RPBE single point (30 atoms, 147 k-points): 45 s on 4 vCPUs (Intel Xeon)"}], "GGAs with dispersion forces": [{"method": "PBE+D3", "program": "dft", "values": {"formation energy": -2.372}, "volume_above_measured_percent": 1.3, "vCPU_hours": 0.21, "longest_run": "PBE+D3 single point (30 atoms, 32 k-points, spin-polarised): 46 s on 4 vCPUs (Intel Xeon)"}, {"method": "revPBE+D3", "program": "dft", "values": {"formation energy": -2.311}, "volume_above_measured_percent": 1.7, "vCPU_hours": 0.16, "longest_run": "revPBE+D3 single point (30 atoms, 32 k-points, spin-polarised): 47 s on 4 vCPUs (Intel Xeon)"}], "meta-GGAs": [{"method": "r²SCAN", "program": "dft", "values": {"formation energy": -2.533, "cohesive energy": 5.1}, "volume_above_measured_percent": 0.9, "vCPU_hours": 0.27, "longest_run": "r²SCAN single point (30 atoms, 32 k-points, spin-polarised): 31 s on 4 vCPUs (Intel Xeon)"}, {"method": "r²SCAN+D3", "program": "dft", "values": {"formation energy": -2.593}, "volume_above_measured_percent": -0.4, "vCPU_hours": 0.22, "longest_run": "r²SCAN+D3 single point (30 atoms, 32 k-points, spin-polarised): 25 s on 4 vCPUs (AMD EPYC)"}, {"method": "r²SCAN+D4", "program": "dft", "values": {"formation energy": -2.584}, "volume_above_measured_percent": 0.0, "vCPU_hours": 0.29, "longest_run": "r²SCAN+D4 single point (30 atoms, 32 k-points, spin-polarised): 54 s on 4 vCPUs (Intel Xeon)"}, {"method": "r²SCAN+rVV10", "program": "dft", "values": {"formation energy": -2.612, "cohesive energy": 5.26}, "volume_above_measured_percent": -0.4, "vCPU_hours": 0.32, "longest_run": "r²SCAN+rVV10 single point (30 atoms, 32 k-points, spin-polarised): 55 s on 4 vCPUs (Intel Xeon)"}, {"method": "r²SCAN+rVV10, corrected for spin–orbit coupling", "program": "dft", "structure_from": "r²SCAN+rVV10", "spin_orbit_shift_from": {"formation energy": "r²SCAN+rVV10+SOC"}, "values": {"formation energy": -2.607}, "vCPU_hours": 0.071, "longest_run": "r²SCAN+rVV10+SOC single point with band energies (30 atoms, 32 k-points, bands at 7 k-points): 16 s on 16 vCPUs (AMD EPYC)"}, {"method": "r²SCAN, corrected for spin–orbit coupling", "program": "dft", "structure_from": "r²SCAN", "spin_orbit_shift_from": {"formation energy": "r²SCAN+SOC"}, "values": {"formation energy": -2.528}, "vCPU_hours": 0.084, "longest_run": "r²SCAN+SOC single point with band energies (30 atoms, 32 k-points, bands at 7 k-points): 19 s on 16 vCPUs (AMD EPYC)"}], "hybrid functionals": [{"method": "HSE06", "program": "dft", "values": {"formation energy": -2.339}, "volume_above_measured_percent": 0.6, "vCPU_hours": 0.72, "longest_run": "HSE06 relaxation (30 atoms, 18 k-points, 5 steps): 50 s on 16 vCPUs (AMD EPYC)"}, {"method": "HSE06+D3", "program": "dft", "values": {"formation energy": -2.492}, "volume_above_measured_percent": -2.9, "vCPU_hours": 0.89, "longest_run": "HSE06 single point with band energies (30 atoms, 32 k-points, bands at 1 k-point): 76 s on 16 vCPUs (Intel Xeon)"}, {"method": "HSEsol", "program": "dft", "values": {"formation energy": -2.442}, "volume_above_measured_percent": -2.3, "vCPU_hours": 2.6, "longest_run": "HSEsol relaxation (30 atoms, 18 k-points, 6 steps): 6.8 min on 16 vCPUs (Intel Xeon)"}, {"method": "PBE0", "program": "dft", "values": {"formation energy": -2.364}, "volume_above_measured_percent": 0.5, "vCPU_hours": 1.6, "longest_run": "PBE0 relaxation (30 atoms, 18 k-points, 5 steps): 3.3 min on 16 vCPUs (Intel Xeon)"}, {"method": "r²SCAN0", "program": "dft", "values": {"formation energy": -2.545}, "volume_above_measured_percent": -1.0, "vCPU_hours": 0.86, "longest_run": "r²SCAN0 relaxation (30 atoms, 18 k-points, 7 steps): 1.7 min on 16 vCPUs (Intel Xeon)"}, {"method": "r²SCANh", "program": "dft", "values": {"formation energy": -2.538}, "volume_above_measured_percent": 0.1, "vCPU_hours": 1.3, "longest_run": "r²SCANh relaxation (30 atoms, 18 k-points, 6 steps): 2.0 min on 16 vCPUs (Intel Xeon)"}, {"method": "HSE06, corrected for spin–orbit coupling", "program": "dft", "structure_from": "HSE06", "spin_orbit_shift_from": {"formation energy": "r²SCAN+SOC"}, "values": {"formation energy": -2.334}, "vCPU_hours": 0.63, "longest_run": "HSE06+SOC single point (30 atoms, 18 k-points): 61 s on 32 vCPUs (AMD EPYC)"}]}, "without_a_value": [{"methods": ["B3LYP"], "why": "It ran, and gave no value of this that we count. Its report says: Elemental Sb couldn't be calculated in B3LYP, so there is no formation energy."}]}